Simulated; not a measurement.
{"formula": "Ac5Sn2O12", "space_group": "C2/m", "property": "Mössbauer parameters", "of": {"nucleus": "119Sn"}, "method": {"name": "r²SCAN", "program": "dft", "known_error": "In our tests its isomer shifts missed 27 measured ones by 0.12 mm/s on average, and its splittings were typically a quarter off, and too large for tin(II)."}, "notes": ["The parameters are for atoms at rest. Velocities are for the γ ray of 23.87 keV. The splitting has the sign of eQVzz, for the excited level's tabulated quadrupole moment Q of −132 mb (Stone, IAEA, INDC(NDS)-0833, 2021).", "The hyperfine field rests on the calculated magnetic order, leaves out its orbital and dipolar parts, and isn't given as a value. At Sb in Pd₂MnSb it was 15% too large (Phys. Rev. C 13, OSTI 7362589).", "The isomer shift is against CaSnO₃ or SnO₂, from the density at the nucleus by a straight line that is fitted to the measured shifts of 27 sites. How well it ranks similar crystals hasn't been tested.", "Spin–orbit coupling is left out, which can move the gradients at and beside Sn. In our tests it moved some heavy elements' by next to nothing, and Bi's in Bi₂Se₃ by over half.", "The gradients are those of the magnetic state, whose order, uneven filling of the orbitals or slight distortion can give a site a gradient or an asymmetry that the structure's symmetry forbids.", "Where the asymmetry is near 1, the signs and Vzz's axis say little.", "The remaining notes are on the crystal's structure and ground state.", "r²SCAN can give a metal moments that are too large, or that the real one lacks, and can choose the wrong order."], "caution": "The crystal's structure or ground state is in some doubt; see the notes after the results.", "structure": {"cell": {"a": 13.437, "b": 6.358, "c": 8.026, "beta": 107.08}, "sites": [["Ac", "2a", 0, 0, 0], ["Ac", "4i", 0.3031, 0, 0.6605], ["Ac", "4i", 0.3091, 0, 0.1445], ["Sn", "4h", 0, 0.2415, 0.5], ["O", "4i", 0.0014, 0, 0.6768], ["O", "4i", 0.4984, 0, 0.6713], ["O", "8j", 0.1562, 0.2484, 0.0782], ["O", "8j", 0.1591, 0.2643, 0.5792]], "relaxed_in": "r²SCAN", "starting_structure": "a calculated one from the Alexandria database"}, "values": {"sites": {"Sn": {"isomer_shift_mm_per_s": 0.21, "quadrupole_splitting_mm_per_s": -0.72, "Vzz_1e21_V_per_m2": 7.72, "asymmetry": 0.91, "Vzz_axis": "along c", "contact_hyperfine_field_T": null}}}, "ground_state": {"method": "r²SCAN", "program": "dft", "energy_above_hull_meV_per_atom": 37, "magnetic_order": "ferromagnetic", "kind_of_order_is_decided_in_this_method": false}, "notes_on_the_results": {"notes": ["At Sn the calculation gives a contact hyperfine field of −3.9 T, counted as positive along the crystal's net spin moment.", "By Löwdin's projections, Sn's valence shell holds 0.81 s and 1.47 p electrons, of which the p orbital along the axis of Vzz holds 0.47 electrons, and the two across it 0.50 each on average. These counts move charge from anions to cations, so they compare only between sites with like neighbours, and to about 0.03 electron. In our tests an imbalance of under 0.2 electron followed the gradient poorly. In a few test crystals an s electron was worth about +3.6 mm/s of shift, and a p electron −0.4.", "The remaining notes are on the crystal's structure and ground state.", "The magnetic order is undecided, since a rougher run with opposed spins, which are slight within the atomic spheres, ended near or below parallel spins and wasn't followed up.", "The crystal's carriers and moments are those of holes in its anions' p bands. A functional without exact exchange spreads such holes too far, and so can a hybrid on the same symmetric structure. A real crystal would probably trap them, on single anions or in bonds between two, and not be a magnetic metal."]}, "run_times": {"this_property": ["r²SCAN single point with electric field gradients, 2 runs (19 atoms, spin-polarised): 97 s (288 k-points) and 4.6 min (560 k-points) on 16 vCPUs.", "r²SCAN single point (19 atoms, 288 k-points, spin-polarised): 3.1 min on 16 vCPUs (Intel Xeon).", "Together these used 2.5 vCPU-hours."]}}